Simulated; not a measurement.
{"formula": "MgZnSe2", "space_group": "I-42d", "property": "point defect", "of": {"defect": "Al on Zn's site"}, "method": {"name": "HSE06 supercell at one k-point, with the atoms held where r²SCAN+rVV10 left them after a search in PBEsol, and corrected for its size", "program": "VASP 6.6.1, with our DFT code for the band gap and the permittivities, and pydefect 0.10.1 for the correction", "known_error": "Twenty donors' levels were 0.13 eV from measured ones on average, but the eight deeper than 0.1 eV were 0.3 off and the worst 1.2."}, "notes": ["Charges from +1 to −1 were calculated, in a supercell of 48 atoms whose images lie 10.8 Å apart. There, at one mean-value k-point, away from Γ, VASP relaxed eight defect structures with PBEsol, and then, with r²SCAN+rVV10, the best at each charge that the defect held. A relaxation stops, often at its first step in the second functional, once it is predicted to gain under 4 meV more in the first or 8 meV in the second, and that gain is counted. One that runs out of steps may have up to 50 meV left. The size correction (after Kumagai and Oba) uses a static permittivity of 7.8 to 7.9 by axis.", "Only the nearest neighbours are listed, so longer bonds may be left out.", "The remaining notes are on the crystal's structure and ground state.", "The gap in r²SCAN+rVV10 is typically 20 to 30% too narrow, by our tests."], "caution": "Some of these results are doubtful; see the notes after them.", "values": {"host_band_gap_eV": 3.06, "stable_charges": [1, 0], "transition_levels": [{"charges": "+1/0", "above_valence_band_eV": 3.02, "below_conduction_band_eV": 0.04, "kind": "shallow donor"}]}, "structure": {"cell": {"a": 5.8, "c": 11.514}, "sites": [["Mg", "4a", 0, 0, 0], ["Zn", "4b", 0, 0, 0.5], ["Se", "8d", 0.2657, 0.25, 0.125]], "relaxed_in": "r²SCAN+rVV10", "starting_structure": "a calculated one from the Alexandria database"}, "ground_state": {"method": "r²SCAN+rVV10", "program": "our DFT code", "energy_above_hull_meV_per_atom": 25, "magnetic_order": "none"}, "notes_on_the_results": {"notes": ["VASP then ran HSE06 on three of the defect's structures and on the perfect cell, with the atoms held. Those are the states that were stable in r²SCAN or might become so, and the hybrid hasn't tested any other charge. The valence-band top is the perfect cell's highest level, moved by r²SCAN's step from its k-point to the true top, and the gap of 3.1 eV is HSE06's by our DFT code.", "As the Fermi level rises through the gap, the defect's charge goes from +1 to 0. (+1/0) is shallow: no deeper state of its electron was found, and a hydrogen-like model with a calculated band mass of 0.18 free-electron masses binds it by roughly 0.04 eV. No negative state was found to be stable in the gap (though the crossing (+1/−1) lies only 0.25 eV inside the conduction band).", "Counting from the valence-band top, the study from r²SCAN+rVV10's energies, in the same gap, has (+1/0) shallow, about 0.04 eV from the conduction-band bottom by a hydrogen-like model.", "At a charge of +1, it has 4 Se at 2.42 Å, where Zn had 4 Se at 2.45 Å.", "In HSE06 some of the charge is in a band at a charge of 0, so that state is left out.", "These further numbers aren't settled. A state at a charge of 0 isn't counted, since some of the charge is in a band. If it is counted, then by HSE06's own states, at +1, 0 and −1, (+1/0) lies 0.54 eV inside the conduction band. The energy of so spread an electron depends on the cell. At its one k-point, the perfect crystal's lowest empty level lies 0.98 eV above the conduction-band bottom, and the electron gains up to 0.11 eV by exchange with itself.", "A shallow level's depth isn't the hybrid's own, since the model takes its mass and permittivity from the study in r²SCAN. HSE06 often makes so wide a gap too narrow, by a few tenths of an eV or, in the widest, by over 2 eV, so levels may lie further from one edge or both than is given, and one just inside the true gap may be missed.", "Another form of this crystal is 1 meV per atom lower, so this one may be unstable to a distortion that this supercell can't hold."]}, "run_times": {"this_property": ["Our DFT code, r²SCAN single point, 2 runs (8 atoms): 7 s (75 k-points) and 12 s (200 k-points) on 4 vCPUs (AMD EPYC).", "Our DFT code, r²SCAN single point with band energies, 3 runs (8 atoms): from 9 s (75 k-points, bands at 3 k-points) to 16 s (75 k-points, bands at 49 k-points) on 4 vCPUs (AMD EPYC), summing to 34 s.", "Our DFT code, HSE06 single point (8 atoms, 75 k-points): 32 s on 16 vCPUs (AMD EPYC).", "Our DFT code, r²SCAN DFPT Γ-point phonons, permittivity and Born charges with their ground state (8 atoms, 75 k-points, further k-points of its own for the field's response): 28 s on 16 vCPUs (AMD EPYC).", "pydefect, finite-size charge corrections, 12 runs: 2 to 4 s each on 4 vCPUs, summing to 35 s.", "Its runs, timed or not, include those on the perfect crystal, and the semilocal search for the defect's structures."]}}